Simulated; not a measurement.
{"series": "Core levels after a step on amorphous InGaZnO₄ with 6.9 OH per nm²: first TaL₅ binds at O–H and loses L as HL; and in this step H₂O replaces the grafted group's L with OH, releasing HL", "what_changes": "the ligand L", "about": "These values are gathered from the members' own records, and the series may have further members that aren't given here. A pair of members is compared in the methods that have both. The methods disagree on it if two put it in opposite orders, each by more than any stated margin, and it's otherwise too close to tell if one is within that margin. Signs are counted likewise. A percentage is null where the mean size is within the margin. Agreement between methods doesn't show that they're right.", "quantities": [{"quantity": "Ta 4f7/2 binding energy from the clean face's vacuum level, in eV", "methods_and_checks": ["Plane-wave PAW DFT in VASP 6.6.1, as the difference of total energies with and without a core hole, corrected on a surface for the hole's periodic images. Each functional takes the same structure, which r²SCAN+rVV10 in our DFT code relaxed, mostly from a learned potential's proposal. Each element's binding energies are tied to one measured line, so the functionals' agreement on their size shows little, and it's their changes between members that test them. The runs have a frozen core, and on our test molecules r²SCAN's 2p shifts of Al, Si, P and S were on average 6 to 7% larger than all-electron PySCF's, by up to 0.6 eV, and some metals' were off by as large a share or more. A small shift whose initial- and final-state parts nearly cancel can be off by a larger one. A member with unlike atoms of an element gives the sort that its note names. Unless the quantity names an element, that atom can be of another element from one member to the next, as the one that binds comes first. Outside metals each face has its own zero, its vacuum level, so a change of binding energy between faces includes that of their potentials, and spectra wouldn't show it as it stands. Members can differ in their site and coverage, and their own records have the known errors."], "members": [{"member": "Cl", "note": "4f7/2 of Ta in Cl3HOTa, bonded to O and 3 Cl, and to 2 O of the surface; its own record has a doubt; its sort is unchecked against measurements. Its energy was slow to settle, probably as electrons drifted into a level that the hole pulls down, so every functional's value may include some or all of that transfer.", "r²SCAN": 31.78, "HSE06": 31.88, "PBEsol": 31.1}, {"member": "NMe₂", "note": "4f7/2 of Ta in C6H19N3OTa, bonded to O and 3 N, and to 2 O of the surface; its sort is unchecked against measurements", "r²SCAN": 30.14, "HSE06": 30.19, "PBEsol": 29.57}], "agreement": {"margin": 0.1, "all methods": {"on_each_member's_sign": {"agree": 2, "disagree": 0}, "on_each_pair's_order": {"agree": 1, "disagree": 0}}, "HSE06 against r²SCAN": {"on_each_member's_sign": {"agree": 2, "disagree": 0}, "on_each_pair's_order": {"agree": 1, "disagree": 0}, "mean_difference": 0.075, "mean_absolute_difference_as_percent_of_the_mean_size": 0.2, "mean_absolute_difference_in_changes_between_members_as_percent_of_their_mean_size": 3.0}, "PBEsol against r²SCAN": {"on_each_member's_sign": {"agree": 2, "disagree": 0}, "on_each_pair's_order": {"agree": 1, "disagree": 0}, "mean_difference": -0.625, "mean_absolute_difference_as_percent_of_the_mean_size": 2.0, "mean_absolute_difference_in_changes_between_members_as_percent_of_their_mean_size": 6.7}}}, {"quantity": "O 1s binding energy from the clean face's vacuum level, in eV", "methods_and_checks": ["Plane-wave PAW DFT in VASP 6.6.1, as the difference of total energies with and without a core hole, corrected on a surface for the hole's periodic images. Each functional takes the same structure, which r²SCAN+rVV10 in our DFT code relaxed, mostly from a learned potential's proposal. Each element's binding energies are tied to one measured line, so the functionals' agreement on their size shows little, and it's their changes between members that test them. The runs have a frozen core, and on our test molecules r²SCAN's 2p shifts of Al, Si, P and S were on average 6 to 7% larger than all-electron PySCF's, by up to 0.6 eV, and some metals' were off by as large a share or more. A small shift whose initial- and final-state parts nearly cancel can be off by a larger one. A member with unlike atoms of an element gives the sort that its note names. Unless the quantity names an element, that atom can be of another element from one member to the next, as the one that binds comes first. Outside metals each face has its own zero, its vacuum level, so a change of binding energy between faces includes that of their potentials, and spectra wouldn't show it as it stands. Members can differ in their site and coverage, and their own records have the known errors."], "members": [{"member": "Cl", "note": "1s of O in Cl3HOTa, bonded to H and Ta; its own record has a doubt; its sort is unchecked against measurements", "r²SCAN": 536.99, "HSE06": 537.03, "PBEsol": 536.92}, {"member": "NMe₂", "note": "1s of O in C6H19N3OTa, bonded to H and Ta; its sort is unchecked against measurements", "r²SCAN": 536.26, "HSE06": 536.27, "PBEsol": 536.25}], "agreement": {"margin": 0.1, "all methods": {"on_each_member's_sign": {"agree": 2, "disagree": 0}, "on_each_pair's_order": {"agree": 1, "disagree": 0}}, "HSE06 against r²SCAN": {"on_each_member's_sign": {"agree": 2, "disagree": 0}, "on_each_pair's_order": {"agree": 1, "disagree": 0}, "mean_difference": 0.025, "mean_absolute_difference_as_percent_of_the_mean_size": 0.0, "mean_absolute_difference_in_changes_between_members_as_percent_of_their_mean_size": 4.1}, "PBEsol against r²SCAN": {"on_each_member's_sign": {"agree": 2, "disagree": 0}, "on_each_pair's_order": {"agree": 1, "disagree": 0}, "mean_difference": -0.04, "mean_absolute_difference_as_percent_of_the_mean_size": 0.0, "mean_absolute_difference_in_changes_between_members_as_percent_of_their_mean_size": 8.2}}}, {"quantity": "shift from the substrate's own line, of a surface atom that the species has changed, in eV", "methods_and_checks": ["Plane-wave PAW DFT in VASP 6.6.1, as the difference of total energies with and without a core hole, corrected on a surface for the hole's periodic images. Each functional takes the same structure, which r²SCAN+rVV10 in our DFT code relaxed, mostly from a learned potential's proposal. Each element's binding energies are tied to one measured line, so the functionals' agreement on their size shows little, and it's their changes between members that test them. The runs have a frozen core, and on our test molecules r²SCAN's 2p shifts of Al, Si, P and S were on average 6 to 7% larger than all-electron PySCF's, by up to 0.6 eV, and some metals' were off by as large a share or more. A small shift whose initial- and final-state parts nearly cancel can be off by a larger one. A member with unlike atoms of an element gives the sort that its note names. Unless the quantity names an element, that atom can be of another element from one member to the next, as the one that binds comes first. Outside metals each face has its own zero, its vacuum level, so a change of binding energy between faces includes that of their potentials, and spectra wouldn't show it as it stands. Members can differ in their site and coverage, and their own records have the known errors."], "members": [{"member": "Cl", "note": "1s of surface O bonded to Ga, and to Ta of the species; its own record has a doubt; its sort is unchecked against measurements", "r²SCAN": 1.68, "HSE06": 1.73, "PBEsol": 1.59}, {"member": "NMe₂", "note": "1s of surface O bonded to Zn and Ga, and to Ta of the species; its sort is unchecked against measurements", "r²SCAN": 0.31, "HSE06": 0.31, "PBEsol": 0.33}], "agreement": {"margin": 0.1, "all methods": {"on_each_member's_sign": {"agree": 2, "disagree": 0}, "on_each_pair's_order": {"agree": 1, "disagree": 0}}, "HSE06 against r²SCAN": {"on_each_member's_sign": {"agree": 2, "disagree": 0}, "on_each_pair's_order": {"agree": 1, "disagree": 0}, "mean_difference": 0.025, "mean_absolute_difference_as_percent_of_the_mean_size": 2.5, "mean_absolute_difference_in_changes_between_members_as_percent_of_their_mean_size": 3.6}, "PBEsol against r²SCAN": {"on_each_member's_sign": {"agree": 2, "disagree": 0}, "on_each_pair's_order": {"agree": 1, "disagree": 0}, "mean_difference": -0.035, "mean_absolute_difference_as_percent_of_the_mean_size": 5.5, "mean_absolute_difference_in_changes_between_members_as_percent_of_their_mean_size": 8.0}}}]}